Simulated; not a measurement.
{"film": "amorphous SiOₓ with x = 1.75", "guest": "La", "charge": "+1", "method": "Plane-wave PAW DFT in our DFT code, at Γ, in fixed periodic cells with one added atom of the guest. Many starts were proposed by a learned potential, and r²SCAN found every structure here, with a cutoff of 330 eV, coarse grids and a held total spin. Energies are single points at those structures, with a free spin and the program's search for lower electronic states, in r²SCAN, r²SCAN+rVV10 and PBEsol at 570 eV, and in HSE06 and DD-PBE0 at 510 eV. (The cutoffs are smooth, and the program's warnings quote their upper ends, 10% higher.) Another method may prefer another site, spin or path than r²SCAN's. DD-PBE0 is PBE0 with 1/ε∞ of exact exchange, here 0.43. A full shell with a wide gap was tested for a magnetic state only in r²SCAN. There is no spin–orbit coupling, and no thermal or zero-point term. A cell's highest filled and lowest empty Kohn–Sham levels are given where they lie at the guest, shifted for its images, which can put them outside the gap.", "cells": "The film is modelled by 5 periodic cells, with no surface, which were chosen from 12 for a low energy and a wide gap. Each was built from chosen groups, with no dangling bond, by Wooten, Winer and Weaire's bond switching on our own rough springs, at a chosen 2.2 g/cm³, so its chemistry is assumed, and a deposited film has more defects. The learned potential PET-MAD-S 1.6 then relaxed each, with or without a brief anneal, and kept whichever of 30 or more local disturbances lowered it, and r²SCAN+rVV10 relaxed it to zero stress. This record uses 2 of them.", "check_against_measurements": "This film and charge haven't been checked. In the method's main check, which it missed, singly charged ions' barriers in SiO₂ and As₂Se₃ were about a quarter too low. Six looser comparisons were from 56% too low to 31% too high, and four disputed or doubtful measurements were missed by factors of 2 to 9.", "known_errors": "Cells' barriers scatter by a median 21% of their mean. A missed chain leaves a barrier too high, and a missed site too low. Searched twice as hard from another seed, 11 barriers under 2.8 eV moved by a mean of 7% (37% at worst). Higher ones are usually too high: 11 moved by a mean of 12% (39% at worst), mostly downwards. The RPA, at r²SCAN's structures, differed from 113 full shells' barriers by a mean of 4%, and VASP's r²SCAN from 14 barriers by 1%. In cells four times as large, 9 barriers at charge +1 moved by a mean of 1.4%, and 3 other saddles weren't found again. Real films have rarer and deeper traps, and other defects, than a few small cells do.", "film_alone": {"atoms_in_a_cell": {"Si": 40, "O": 70}, "density_g_per_cm3": 2.28, "r²SCAN_permittivity_at_Γ_as_a_median_of_three_cells": {"static": 4.16, "optical": 2.35}, "gap_at_Γ_eV": {"r²SCAN": 4.88, "r²SCAN+rVV10": 4.83, "PBEsol": 4.38, "HSE06": 5.78, "DD-PBE0": 8.06}}, "definitions": "A cell's barrier is the highest top on the lowest chain of hops found that takes the guest from its lowest site to a site at least 10 Å away, and counts from the lowest site. The search, in r²SCAN, pulled the guest from the low sites in many directions, ran elastic bands between some of them, converged the saddles that mattered, and relaxed to both sides of each. The other methods were run only at the first site and r²SCAN's one or two highest tops, so they can miss their own highest. It's that atom's own barrier, with no field and no other defect. The charge is the whole cell's, and the barrier has no correction for its images. The film's strain energy is that of its atoms as they stand, with the guest taken away, over the untouched film. Its lasting change compares the last site with the first, each emptied and relaxed. Two of the film's atoms count as bonded up to 0.33 Å over their covalent radii's sum, unless both are Si, Ge, B or P and they share two or more N, O or C neighbours. A bond is listed as broken or made only if their distance also changes by over 0.5 Å, and a metal's contacts with metals, Si or Ge aren't listed.", "this_charge's_mean_energy_over_the_stablest_at_mid-gap_eV": {"r²SCAN": 0.0, "HSE06": 0.0}, "mean_barrier_eV": {"r²SCAN": 2.91, "r²SCAN+rVV10": 2.93, "PBEsol": 2.71, "HSE06": 2.94, "DD-PBE0": 3.09}, "methods_spread_percent_of_r²SCAN's": 13, "methods_agree_on_the_cells'_order": true, "rates": {"about": "log₁₀ of the rate a second of such a move, from each method's mean barrier, with an assumed prefactor of 10¹³ a second, no field, and the film and the charge unchanged. An error of 0.2 eV is 1.5 powers of ten at 400 °C.", "100 °C": {"r²SCAN": -26.3, "r²SCAN+rVV10": -26.6, "PBEsol": -23.6, "HSE06": -26.7, "DD-PBE0": -28.7, "r²SCAN's_slowest_and_fastest_cells": [-29.6, -23.0]}, "400 °C": {"r²SCAN": -8.8, "r²SCAN+rVV10": -8.9, "PBEsol": -7.3, "HSE06": -9.0, "DD-PBE0": -10.1, "r²SCAN's_slowest_and_fastest_cells": [-10.6, -6.9]}}, "by_cell": {"cell 1": {"search": "11 paths that a learned potential proposed, 558 pulls (44 of them drawing together atoms of the film that had lost a bond) and 57 bands met 217 sites and 44 converged saddles, in 22,192 force calls, of which the last 7,290 gained little or nothing.", "barrier_eV": {"r²SCAN": 3.16, "r²SCAN+rVV10": 3.21, "PBEsol": 3.09, "HSE06": 3.18, "DD-PBE0": 3.32}, "r²SCAN": {"lowest_site": {"film's_bonds_changed": {"broken": {"Si–O": 1}}, "neighbours_Å": "O 2.13, O 2.48, O 2.54, O 2.57, O 2.59, O 2.65, O 2.66, O 3.29", "cell's_moment_μB": 0, "highest_filled_level": {"over_the_film's_valence_edge_eV": 0.23, "share_on_the_guest": 0.01}, "lowest_empty_level": {"over_the_film's_valence_edge_eV": 3.32, "share_on_the_guest": 0.75}, "film's_strain_energy_eV": 8.23, "atoms_within_3.6_Å_of_the_guest_xyz": "O -0.85 0.57 1.87; O 2.36 0.16 0.75; O 1.67 -1.81 -0.61; O 0.90 -1.69 1.72; O 0.26 2.57 0.08; O -2.07 -1.65 -0.12; O -2.05 1.61 -0.51; Si 2.51 -1.64 0.96; O 1.78 1.15 -2.51; Si -1.25 3.04 -0.41; Si 0.74 -3.04 -1.14; Si -1.42 -3.22 -0.17"}, "highest_top": {"distance_from_the_lowest_site_Å": 4.5, "film's_bonds_changed_since_then": {"made": {"Si–O": 1}}, "neighbours_Å": "O 2.34, O 2.67, O 3.00", "cell's_moment_μB": 0, "lowest_empty_level": {"over_the_film's_valence_edge_eV": 2.11, "share_on_the_guest": 0.98}, "film's_strain_energy_eV": 3.65, "atoms_within_3.6_Å_of_the_guest_xyz": "O -1.09 1.31 -1.60; O 1.25 1.90 -1.40; Si -2.40 -0.01 -1.42; O -1.95 -1.89 1.28; Si -0.10 2.37 -2.33; O 3.13 1.66 0.47"}, "hops": [{"top_eV": 3.14, "neighbours_at_the_top_Å": "O 2.33, O 2.52, O 2.62, O 2.79, Si 2.80, O 2.84, O 2.96", "next_site_eV": 2.69, "neighbours_there_Å": "O 2.15, O 2.65, O 2.75, O 2.84, O 2.87", "guest_moves_Å": 4.1, "film's_largest_move_Å": 1.5, "lesser_sites_passed": 1}, {"top_eV": 3.16, "neighbours_at_the_top_Å": "O 2.34, O 2.67, O 3.00", "next_site_eV": 1.93, "neighbours_there_Å": "O 2.19, O 2.50, O 2.54, O 2.55, Si 2.81, O 3.17, O 3.21", "guest_moves_Å": 4.2, "film's_largest_move_Å": 0.7, "lesser_sites_passed": 1}, {"top_eV": 2.95, "neighbours_at_the_top_Å": "O 2.14, O 2.60, O 2.83, Si 2.92, O 3.02, O 3.29", "next_site_eV": 1.47, "neighbours_there_Å": "O 1.97, O 2.67, O 2.73, O 2.76, O 2.86, O 2.99, O 3.22", "guest_moves_Å": 2.0, "film's_largest_move_Å": 2.5, "lesser_sites_passed": 2}, {"top_eV": 2.13, "neighbours_at_the_top_Å": "O 1.85, O 2.73, O 2.84, O 2.87, O 2.97, O 3.02, O 3.22", "next_site_eV": 1.7, "neighbours_there_Å": "O 1.94, O 2.67, O 2.80, O 2.87, O 2.90, O 3.00", "guest_moves_Å": 3.1, "film's_largest_move_Å": 4.3, "lesser_sites_passed": 2}, {"top_eV": 3.06, "neighbours_at_the_top_Å": "O 2.02, O 2.48, O 2.54, O 2.57, O 2.60, O 3.14", "next_site_eV": 1.94, "neighbours_there_Å": "O 1.98, O 2.47, O 2.66, O 2.79, O 2.86, O 2.92, O 2.98", "guest_moves_Å": 4.6, "film's_largest_move_Å": 2.7, "lesser_sites_passed": 2}, {"top_eV": 2.72, "top_is": "the highest point of a pull or a band, as no saddle converged", "neighbours_at_the_top_Å": "O 2.00, O 2.52, O 2.73, O 2.82, O 3.05, O 3.11", "next_site_eV": 1.58, "neighbours_there_Å": "O 1.85, O 2.71, O 2.78, O 2.81, O 3.07, O 3.23, O 3.31", "guest_moves_Å": 2.4, "film's_largest_move_Å": 3.8}], "film's_bonds_changed_at_the_end": {"broken": {"Si–O": 2}, "made": {"Si–Si": 1, "Si–O": 1}}, "lasting_change_in_the_film_eV": 0.52}}, "cell 2": {"search": "14 paths that a learned potential proposed, 376 pulls (49 of them drawing together atoms of the film that had lost a bond) and 15 bands met 150 sites and 53 converged saddles, in 16,013 force calls, of which the last 3,896 gained little or nothing.", "barrier_eV": {"r²SCAN": 2.66, "r²SCAN+rVV10": 2.65, "PBEsol": 2.34, "HSE06": 2.71, "DD-PBE0": 2.85}, "r²SCAN": {"lowest_site": {"film's_bonds_changed": {"broken": {"Si–O": 2}, "made": {"Si–Si": 1}}, "neighbours_Å": "O 2.13, O 2.16, O 2.65, O 2.84, O 2.91, O 3.27", "cell's_moment_μB": 0, "lowest_empty_level": {"over_the_film's_valence_edge_eV": 3.12, "share_on_the_guest": 0.94}, "film's_strain_energy_eV": 9.12, "atoms_within_3.6_Å_of_the_guest_xyz": "O 0.35 0.04 2.10; O 1.06 1.88 -0.01; O 1.63 -1.86 -0.95; O -1.23 2.37 0.97; O 1.81 0.20 -2.27; Si 0.14 3.14 0.40; O 0.25 -3.20 0.61; Si 2.59 -1.22 -2.12"}, "highest_top": {"distance_from_the_lowest_site_Å": 2.9, "film's_bonds_changed_since_then": {"broken": {"Si–Si": 1, "Si–O": 1}, "made": {"Si–Si": 1, "Si–O": 2}}, "neighbours_Å": "O 1.96, O 2.52, O 2.59, O 2.73, O 3.00, O 3.04, O 3.08", "cell's_moment_μB": 0, "lowest_empty_level": {"over_the_film's_valence_edge_eV": 3.05, "share_on_the_guest": 0.6}, "film's_strain_energy_eV": 8.55, "atoms_within_3.6_Å_of_the_guest_xyz": "O -1.27 0.93 1.18; O 1.74 -0.88 1.60; O -0.40 0.17 -2.55; O -1.78 1.75 -1.09; O 2.19 -1.95 -0.63; O -0.45 -1.87 2.35; O 3.05 0.45 -0.04; Si -2.72 1.51 0.38; Si 2.93 -1.07 0.50; Si -1.12 1.69 -2.57; Si 1.13 -2.04 2.59; O 0.68 -2.18 -2.70"}, "hops": [{"top_eV": 2.49, "neighbours_at_the_top_Å": "O 1.97, O 2.61, O 2.63, O 2.76, O 3.14", "next_site_eV": 1.15, "neighbours_there_Å": "O 2.11, O 2.57, O 2.77, O 2.81, Si 2.87", "guest_moves_Å": 1.2, "film's_largest_move_Å": 1.6, "lesser_sites_passed": 1}, {"top_eV": 1.99, "neighbours_at_the_top_Å": "O 2.57, O 2.71, O 2.72, O 2.76, O 2.99", "next_site_eV": 0.43, "neighbours_there_Å": "O 2.09, O 2.70, O 2.77, O 2.84, Si 3.04, O 3.20", "guest_moves_Å": 1.8, "film's_largest_move_Å": 1.3}, {"top_eV": 2.16, "neighbours_at_the_top_Å": "O 2.37, O 2.38, O 2.67, O 3.14, O 3.22, O 3.30", "next_site_eV": 0.87, "neighbours_there_Å": "O 2.10, O 2.38, O 2.46, O 2.88, O 3.25", "guest_moves_Å": 1.9, "film's_largest_move_Å": 1.3, "lesser_sites_passed": 3}, {"top_eV": 2.11, "neighbours_at_the_top_Å": "O 2.10, O 2.25, O 2.68, O 2.83, O 2.87, O 3.24", "next_site_eV": 1.17, "neighbours_there_Å": "O 2.12, O 2.13, O 2.83, O 2.84, O 2.98, O 3.13, O 3.25", "guest_moves_Å": 1.5, "film's_largest_move_Å": 1.9}, {"top_eV": 2.66, "neighbours_at_the_top_Å": "O 1.96, O 2.52, O 2.59, O 2.73, O 3.00, O 3.04, O 3.08", "next_site_eV": 1.86, "neighbours_there_Å": "O 2.05, O 2.70, O 2.76, O 2.81, Si 2.88, O 2.88, O 2.97, O 3.27", "guest_moves_Å": 3.8, "film's_largest_move_Å": 1.4, "lesser_sites_passed": 1}, {"top_eV": 2.63, "neighbours_at_the_top_Å": "O 1.92, O 2.72, O 2.86, O 2.86, O 2.89, O 2.95, O 2.96, O 2.98", "next_site_eV": 2.22, "neighbours_there_Å": "O 1.84, O 2.68, O 2.79, O 2.83, O 2.87, O 3.27", "guest_moves_Å": 6.3, "film's_largest_move_Å": 5.0, "lesser_sites_passed": 2}], "film's_bonds_changed_at_the_end": {"broken": {"Si–O": 2, "Si–Si": 1}, "made": {"Si–Si": 1, "Si–O": 2}}, "lasting_change_in_the_film_eV": 7.87}}}, "doubts": ["Some of these results are doubtful; see the notes after them."], "notes_on_the_results": {"doubts": ["In cell 2 the guest leaves the film damaged, so a lower way probably exists, which may be a collective one."]}, "run_times": ["further relaxations at one charge, in r²SCAN at the searches' cutoff, in our DFT code, 2 runs (111 atoms): 1,487 to 1,669 s each on 8 vCPUs (AMD EPYC).", "a stretch of the search for hops, in r²SCAN at the searches' cutoff, in our DFT code, 9 runs (111 atoms): 6 to 9,684 s each on 16 vCPUs (AMD EPYC, AMD EPYC 9755, Intel Xeon, Intel Xeon 6975P-C).", "searches for saddles and their ends with a learned potential, and not DFT, 4 runs (111 atoms): 232 to 715 s each on one shared H100.", "saddles from proposed paths, in r²SCAN at the searches' cutoff, in our DFT code, 2 runs (111 atoms): 8,044 to 25,743 s each on 8 vCPUs (AMD EPYC, Intel Xeon).", "a stretch of the search for hops, in r²SCAN at the searches' cutoff, in our DFT code (111 atoms): 945 s on one H100.", "single points in r²SCAN, with the search for lower states, in our DFT code, 8 runs (110 to 111 atoms): 46 to 714 s each on 8 vCPUs (AMD EPYC 9755).", "single points in r²SCAN, then r²SCAN+rVV10, then PBEsol, with the search for lower states, in our DFT code, 6 runs (111 atoms): 127 to 638 s each on 8 vCPUs (AMD EPYC 9755, Intel Xeon 6975P-C).", "single points in HSE06, then DD-PBE0, with the search for lower states, in our DFT code, 6 runs (111 atoms): 27 to 42 s each on one H100.", "relaxations of the film with the guest taken out, in r²SCAN at the searches' cutoff, in our DFT code, 2 runs (110 atoms): 348 to 423 s each on 4 vCPUs (AMD EPYC 9755)."]}